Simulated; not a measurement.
{"formula": "LiIn2PuI6", "space_group": "R3", "property": "relaxed structure and formation energy", "method": {"name": "r²SCAN+U (U = 1 eV on Pu)", "program": "dft", "known_error": "On 18 oxides and halides of Np and Pu in our tests, each left out of the fit of its elements' energies, it missed measured formation enthalpies by 0.04 eV per atom on average, but, partly against estimated enthalpies, it put some halides 0.05 to 0.27 too low."}, "notes": ["A learned potential took the relaxation's first steps, and DFT finished it. No distortion of lower symmetry was looked for, except any that an order of spins or orbitals brings, so the crystal may be unstable against one.", "The values with spin–orbit coupling rest on a further run, with no atom moved and the spins started along c. All the others leave it out.", "The hull is built from a list of measured and predicted phases of these elements, in the same method. Most of those were relaxed by a learned potential and then loosely by DFT, which in a few left the potential's cell as it was.", "The energies of the metals with a U, and of O₂, F₂ and Cl₂, each have a shift that is fitted to measured formation enthalpies.", "The density takes Pu's mass number as 244.", "A label such as In1 counts that element's sites, in the structure's order.", "The formation energy is relative to bcc Li, tetragonal In, Pu's fitted energy and solid I₂.", "Our list of phases has no other structure of this formula, so none was compared.", "The moments on plutonium are the spins alone, without the orbital moment, which opposes the spin and is usually as large or larger. The real moments on plutonium, and their order, may be quite different, or they may vanish. With five 5f electrons plutonium's real moment is about 1 μB at most, and with six it is zero, so a larger spin here doesn't mean a larger real moment.", "Plutonium has no stable isotope, so this crystal is radioactive.", "The formation energy isn't corrected for spin–orbit coupling.", "In our tests on NpO₂ and PuO₂, the gap in r²SCAN+U was 0.9 to 1.4 eV too narrow (against the measured gaps in McCleskey et al., J. Appl. Phys. 113, 013515, 2013).", "r²SCAN+U can choose the wrong magnetic order, or give one to a crystal that really has none."], "caution": "Some of these results are doubtful; see the notes after them.", "values": {"formation_energy_eV_per_atom": -1.056, "energy_above_hull_meV_per_atom": 35, "band_gap_eV": 1.34, "gap_is_direct": false, "least_direct_gap_eV": 1.38, "density_g_per_cm3": 4.91, "volume_Å3_per_atom": 42.04, "magnetic_order": "ferromagnetic", "kind_of_order_is_decided_in_this_method": false, "net_moment_μB_per_formula_unit": 5.0, "band_gap_with_spin_orbit_eV": 1.38, "dimensions_of_bonding": 3, "is_polar": true, "nearest_neighbours_Å": {"Li–I": 2.97, "Pu–I": 3.09, "In–I": 3.45}, "neighbours": {"Li": "6 I (3 at 2.97 and 3 at 3.12 Å) [LiI₆ octahedron, angles 86 to 98°]", "In1": "6 I (3 at 3.45 and 3 at 3.56 Å)", "In2": "6 I (3 at 3.50 and 3 at 3.55 Å)", "Pu": "6 I (3 at 3.09 and 3 at 3.12 Å) [PuI₆ octahedron]", "I1": "1 Li at 2.97 Å, 1 Pu at 3.12 Å and 2 In at 3.50 and 3.56 Å", "I2": "1 Pu at 3.09 Å, 1 Li at 3.12 Å and 2 In at 3.45 and 3.55 Å"}, "lowest_mixture_of_other_formulas": [{"formula": "InI", "space_group": "Cmcm", "share_of_atoms": 0.4, "formation_energy_eV_per_atom": -0.543, "structure_is_from": "the Materials Project"}, {"formula": "PuI3", "space_group": "R-3", "share_of_atoms": 0.4, "formation_energy_eV_per_atom": -1.49, "structure_is_from": "Alexandria"}, {"formula": "LiI", "space_group": "P6_3mc", "share_of_atoms": 0.2, "formation_energy_eV_per_atom": -1.39, "structure_is_from": "the Materials Project"}], "energy_above_that_mixture_meV_per_atom": 35}, "structure": {"cell": {"a": 8.355, "c": 20.859}, "sites": [["Li", "3a", 0, 0, 0], ["In", "3a", 0, 0, 0.2088], ["In", "3a", 0, 0, 0.7139], ["Pu", "3a", 0, 0, 0.5062], ["I", "9b", 0.0064, 0.408, 0.2627], ["I", "9b", 0.0106, 0.5962, 0.7593]], "relaxed_in": "r²SCAN+U (U = 1 eV on Pu)", "before_relaxation": {"source": "a calculated one from the Alexandria database", "space_group": "R3", "cell": {"a": 8.319, "c": 21.176}, "sites": [["Li", "3a", 0, 0, 0], ["In", "3a", 0, 0, 0.2055], ["In", "3a", 0, 0, 0.7097], ["Pu", "3a", 0, 0, 0.5049], ["I", "9b", 0.0073, 0.4066, 0.261], ["I", "9b", 0.008, 0.5947, 0.7573]]}}, "notes_on_the_results": {"notes": ["Another state ties with parallel spins, which are shown by convention.", "Through its 6 I, Li shares a face with 1 In, edges with 3 In, and corners with 3 In and 6 Pu. Through its 6 I, In1 shares a face with 1 Li, edges with 3 Pu, and corners with 3 Li and 6 In (In–I–In 114 to 116°). Through its 6 I, In2 shares a face with 1 Pu, edges with 3 Li, and corners with 6 In (In–I–In 114 to 116°) and 3 Pu. Through its 6 I, Pu shares a face with 1 In, edges with 3 In, and corners with 6 Li and 3 In.", "The competing phase LiI in space group P6_3mc has its ions in tetrahedra, and isn't the usual form, which is rock salt.", "The magnetic order is undecided, since the lowest states are too close to rank with confidence. The spins lie 8.3 Å or more apart and hardly couple, so they would be paramagnetic at all but the lowest temperatures.", "The gap depends on the order: in r²SCAN+U and on the same k-points, another state, with opposed spins and no net moment, has a gap that is 0.08 eV wider.", "An order of the f orbitals strains the crystal by up to 0.3% and shifts atoms by up to 0.01 Å, which is averaged out in the structure that is given.", "Occupations of the f shells' natural orbitals, out of 1 for each spin, with U = 1 eV on Pu: Pu, majority 1.00 × 4, 0.99, 0.09, 0.08 and minority 0.04 × 2, 0.03, 0.01 × 3, 0.00. These 5f orbitals are found without spin–orbit coupling, which would mix them, so the real states are combinations of them.", "The electrons with a U may settle in several states, and this is the lowest that a search found in this cell. The orbitals with a U have less symmetry than the starting structure, and the atoms were free to follow.", "The band gap is indirect, from a point near k = (0, 0, 0.8) to the zone-boundary point k = (0.5, 0, 0.5). Both edges of the gap belong to the majority spin. The least direct gap within one spin lies at a point near k = (0.15, 0.21, 0.4). Here k is in the reciprocal axes of the conventional cell."]}, "run_times": {"relaxation_and_ground_state": ["The learned potential PET-OMat, first guess at the structure, which DFT may not use (10 atoms): 16 s on 4 vCPUs (Intel Xeon).", "r²SCAN+U single point, 12 runs (10 atoms, spin-polarised): from 1.8 min (24 k-points, light settings) to 14 min (3×3×3 k-mesh) on 4 vCPUs (Intel Xeon), summing to 44 min.", "r²SCAN+U single point, 7 runs (20 atoms, 12 k-points, spin-polarised, light settings): 26 to 54 s each on 16 vCPUs (Intel Xeon), summing to 4.4 min.", "r²SCAN+U search for the lowest filling of the orbitals, 3 runs (10 atoms, spin-polarised, light settings): from 82 s to 8.4 min (both of those: 8 k-points) on 4 vCPUs (Intel Xeon), summing to 15 min.", "r²SCAN+U relaxation, 6 runs (spin-polarised): from 4.0 min (10 atoms, 3×3×3 k-mesh, 3 steps) to 15 min (10 atoms, 3×3×3 k-mesh, 14 steps) on 16 vCPUs (Intel Xeon), summing to 64 min.", "r²SCAN+U single point with band energies, 4 runs (10 atoms, spin-polarised): from 55 s (3×3×3 k-mesh, bands at 18 k-points) to 4.5 min (144 k-points, bands at 120 k-points) on 16 vCPUs, summing to 11 min.", "r²SCAN+U+SOC single point with band energies (10 atoms, 3×3×3 k-mesh, bands at 18 k-points): 9.8 min on 16 vCPUs (Intel Xeon).", "Together these used 28 vCPU-hours."]}}